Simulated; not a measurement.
{"series": "Core levels after a step on bare Cu(110): a precursor of Mo dissociates at its bond to Cl", "what_changes": "the rest of the precursor", "about": "These values are gathered from the members' own records, and the series may have further members that aren't given here. A pair of members is compared in the methods that have both. The methods disagree on it if two put it in opposite orders, each by more than any stated margin, and it's otherwise too close to tell if one is within that margin. Signs are counted likewise. A percentage is null where the mean size is within the margin. Agreement between methods doesn't show that they're right.", "quantities": [{"quantity": "Mo 3d5/2 binding energy from the Fermi level, in eV", "methods_and_checks": ["Plane-wave PAW DFT in VASP 6.6.1, as the difference of total energies with and without a core hole, corrected on a surface for the hole's periodic images. Each functional takes the same structure, which r²SCAN+rVV10 in our DFT code relaxed, mostly from a learned potential's proposal. Each element's binding energies are tied to one measured line, so the functionals' agreement on their size shows little, and it's their changes between members that test them. The runs have a frozen core, and on our test molecules r²SCAN's 2p shifts of Al, Si, P and S were on average 6 to 7% larger than all-electron PySCF's, by up to 0.6 eV, and some metals' were off by as large a share or more. A small shift whose initial- and final-state parts nearly cancel can be off by a larger one. A member with unlike atoms of an element gives the sort that its note names. Unless the quantity names an element, that atom can be of another element from one member to the next, as the one that binds comes first. Outside metals each face has its own zero, its vacuum level, so a change of binding energy between faces includes that of their potentials, and spectra wouldn't show it as it stands. Members can differ in their site and coverage, and their own records have the known errors."], "members": [{"member": "MoCl₅", "note": "3d5/2 of Mo in Cl4Mo, bonded to 4 Cl, and to 5 Cu of the surface; its own record has a doubt; its sort is unchecked against measurements", "r²SCAN": 228.13, "RPBE": 228.06, "PBEsol": 228.06}, {"member": "MoO₂Cl₂", "note": "3d5/2 of Mo in ClMoO2, bonded to 2 O and Cl, and to 2 Cu of the surface; its own record has a doubt; its sort is unchecked against measurements", "r²SCAN": 229.03, "RPBE": 228.93, "PBEsol": 228.93}], "agreement": {"margin": 0.1, "all methods": {"on_each_member's_sign": {"agree": 2, "disagree": 0}, "on_each_pair's_order": {"agree": 1, "disagree": 0}}, "RPBE against r²SCAN": {"on_each_member's_sign": {"agree": 2, "disagree": 0}, "on_each_pair's_order": {"agree": 1, "disagree": 0}, "mean_difference": -0.085, "mean_absolute_difference_as_percent_of_the_mean_size": 0.0, "mean_absolute_difference_in_changes_between_members_as_percent_of_their_mean_size": 3.3}, "PBEsol against r²SCAN": {"on_each_member's_sign": {"agree": 2, "disagree": 0}, "on_each_pair's_order": {"agree": 1, "disagree": 0}, "mean_difference": -0.085, "mean_absolute_difference_as_percent_of_the_mean_size": 0.0, "mean_absolute_difference_in_changes_between_members_as_percent_of_their_mean_size": 3.3}}}, {"quantity": "Cl 2p3/2 binding energy from the Fermi level, in eV", "methods_and_checks": ["Plane-wave PAW DFT in VASP 6.6.1, as the difference of total energies with and without a core hole, corrected on a surface for the hole's periodic images. Each functional takes the same structure, which r²SCAN+rVV10 in our DFT code relaxed, mostly from a learned potential's proposal. Each element's binding energies are tied to one measured line, so the functionals' agreement on their size shows little, and it's their changes between members that test them. The runs have a frozen core, and on our test molecules r²SCAN's 2p shifts of Al, Si, P and S were on average 6 to 7% larger than all-electron PySCF's, by up to 0.6 eV, and some metals' were off by as large a share or more. A small shift whose initial- and final-state parts nearly cancel can be off by a larger one. A member with unlike atoms of an element gives the sort that its note names. Unless the quantity names an element, that atom can be of another element from one member to the next, as the one that binds comes first. Outside metals each face has its own zero, its vacuum level, so a change of binding energy between faces includes that of their potentials, and spectra wouldn't show it as it stands. Members can differ in their site and coverage, and their own records have the known errors."], "members": [{"member": "MoCl₅", "note": "2p3/2 of Cl, bonded to 2 Cu of the surface; its sort is unchecked against measurements", "r²SCAN": 198.02, "RPBE": 198.08, "PBEsol": 198.1}, {"member": "MoO₂Cl₂", "note": "2p3/2 of Cl, bonded to 2 Cu of the surface; its own record has a doubt; its sort is unchecked against measurements", "r²SCAN": 198.05, "RPBE": 198.12, "PBEsol": 198.12}], "agreement": {"margin": 0.1, "all methods": {"on_each_member's_sign": {"agree": 2, "disagree": 0}, "on_each_pair's_order": {"agree": 0, "disagree": 0, "too_close_to_tell": 1}}, "RPBE against r²SCAN": {"on_each_member's_sign": {"agree": 2, "disagree": 0}, "on_each_pair's_order": {"agree": 0, "disagree": 0, "too_close_to_tell": 1}, "mean_difference": 0.065, "mean_absolute_difference_as_percent_of_the_mean_size": 0.0, "mean_absolute_difference_in_changes_between_members_as_percent_of_their_mean_size": null}, "PBEsol against r²SCAN": {"on_each_member's_sign": {"agree": 2, "disagree": 0}, "on_each_pair's_order": {"agree": 0, "disagree": 0, "too_close_to_tell": 1}, "mean_difference": 0.075, "mean_absolute_difference_as_percent_of_the_mean_size": 0.0, "mean_absolute_difference_in_changes_between_members_as_percent_of_their_mean_size": null}}}, {"quantity": "shift from the substrate's own line, of a surface atom that the species has changed, in eV", "methods_and_checks": ["Plane-wave PAW DFT in VASP 6.6.1, as the difference of total energies with and without a core hole, corrected on a surface for the hole's periodic images. Each functional takes the same structure, which r²SCAN+rVV10 in our DFT code relaxed, mostly from a learned potential's proposal. Each element's binding energies are tied to one measured line, so the functionals' agreement on their size shows little, and it's their changes between members that test them. The runs have a frozen core, and on our test molecules r²SCAN's 2p shifts of Al, Si, P and S were on average 6 to 7% larger than all-electron PySCF's, by up to 0.6 eV, and some metals' were off by as large a share or more. A small shift whose initial- and final-state parts nearly cancel can be off by a larger one. A member with unlike atoms of an element gives the sort that its note names. Unless the quantity names an element, that atom can be of another element from one member to the next, as the one that binds comes first. Outside metals each face has its own zero, its vacuum level, so a change of binding energy between faces includes that of their potentials, and spectra wouldn't show it as it stands. Members can differ in their site and coverage, and their own records have the known errors."], "members": [{"member": "MoCl₅", "note": "2p3/2 of surface Cu bonded to 7 Cu, and to Cl of the species; its sort is unchecked against measurements", "r²SCAN": -0.36, "RPBE": -0.37, "PBEsol": -0.38}, {"member": "MoO₂Cl₂", "note": "2p3/2 of surface Cu bonded to 7 Cu, and to O of the species; its own record has a doubt; its sort is unchecked against measurements", "r²SCAN": -0.31, "RPBE": -0.31, "PBEsol": -0.31}], "agreement": {"margin": 0.1, "all methods": {"on_each_member's_sign": {"agree": 2, "disagree": 0}, "on_each_pair's_order": {"agree": 0, "disagree": 0, "too_close_to_tell": 1}}, "RPBE against r²SCAN": {"on_each_member's_sign": {"agree": 2, "disagree": 0}, "on_each_pair's_order": {"agree": 0, "disagree": 0, "too_close_to_tell": 1}, "mean_difference": -0.005, "mean_absolute_difference_as_percent_of_the_mean_size": 1.5, "mean_absolute_difference_in_changes_between_members_as_percent_of_their_mean_size": null}, "PBEsol against r²SCAN": {"on_each_member's_sign": {"agree": 2, "disagree": 0}, "on_each_pair's_order": {"agree": 0, "disagree": 0, "too_close_to_tell": 1}, "mean_difference": -0.01, "mean_absolute_difference_as_percent_of_the_mean_size": 3.0, "mean_absolute_difference_in_changes_between_members_as_percent_of_their_mean_size": null}}}]}